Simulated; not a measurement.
{"formula": "Y8IrPd2", "space_group": "C2/m", "property": "magnetic ground state among collinear orders", "method": {"name": "r²SCAN", "program": "dft", "known_error": "On metals with no moment on V to Ni or in an f shell in our tests, it told rightly whether a magnet has a net moment or is an antiferromagnet in 4 of 7, gave moments to 7 of 18 that have no magnetic order, and made weak magnets' moments several times too large. Its competing phases and elements may have used any of our builds. Put on one zero, their energies agreed within 0.13 meV per atom in nine of ten, but about one magnetic run in fifty ended in another state."}, "notes": ["The moments are spins alone, and a site's is that within a sphere whose radius is about 0.4 of its atom's shortest bond.", "A label such as Y1 counts that element's sites, in the structure's order.", "The values with spin–orbit coupling rest on a further run, with no atom moved and the spins started along c. All the others leave it out.", "The polarisation is averaged over about 0.1 eV."], "caution": "Some of these results are doubtful; see the notes after them.", "structure": {"cell": {"a": 17.363, "b": 5.118, "c": 6.739, "beta": 105.81}, "sites": [["Y", "4i", 0.0892, 0, 0.4365], ["Y", "4i", 0.1648, 0, 0.9734], ["Y", "4i", 0.297, 0, 0.6807], ["Y", "4i", 0.4662, 0, 0.2059], ["Ir", "2a", 0, 0, 0], ["Pd", "4i", 0.3115, 0, 0.2794]], "relaxed_in": "r²SCAN", "starting_structure": "a calculated one from the Alexandria database"}, "values": {"magnetic_order": "ferromagnetic", "kind_of_order_is_decided_in_this_method": true, "net_moment_μB_per_formula_unit": 0.49, "magnetisation_T": 0.02, "site_moments_μB": {"Y1": 0.09, "Y4": 0.03}, "spin_polarisation_at_fermi_level_percent": 0, "with_spin_orbit": {"net_spin_moment_μB_per_formula_unit": 0.44}, "without_it_on_the_same_k_points": {"net_spin_moment_μB_per_formula_unit": 0.44}, "list_of_orders": [{"order": "parallel spins", "energy_meV_per_magnetic_atom": 0}, {"order": "no moments", "energy_meV_per_magnetic_atom": 7.6}]}, "ground_state": {"method": "r²SCAN", "program": "dft", "energy_above_hull_meV_per_atom": 54}, "notes_on_the_results": {"notes": ["By their coarse meshes of k-points, the list's energies can be several meV off.", "DFT often gives a metal weak moments that the real one lacks, so this one's may not be real.", "This is the lowest state found from 11 collinear starts. The list's distances and energies, per magnetic atom, are from rougher runs with fewer k-points, on the structure relaxed from parallel spins. With the full k-points, and relaxed only where that promised a gain, the best other state lies 7.5 meV per magnetic atom higher. The atoms that count as magnetic here are 1/4 of the Y."]}}